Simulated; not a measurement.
{"material": "Cu(001) on Al₂O₃(100) (β-gallia structure)", "family": "metal films on oxides and halides", "design": {"metal": "Cu(001)", "substrate": "theta-Al2O3(100)"}, "interface": "Cu(001) on Al₂O₃(100) (β-gallia structure)", "metal_structure": "fcc", "model": "A clean film on a clean face, at 0 K. It is strained to a common cell with at least six of its atoms to a layer, and never to a smaller one or a multiple of that, even where the two lattices match, so it usually meets the face at many different sites. The work of adhesion is the work to part them, or twice the metal's surface energy if that is less. The contact angle follows from it by the Young–Dupré equation.", "method": "r²SCAN+rVV10 with PAW at 450 eV, in the DFT code. The learned potential PET-MAD searched for the face's reconstruction and the film's placing, and DFT relaxed the lowest that it found, with the ceramic's lower half held and the film's outer layers rigid. There is no dipole correction. Each material's crystal and surface energy, and an insulator's band edges, were calculated once beforehand, and aren't among this design's timed runs.", "check_against_measurements": {"summary": "The work of adhesion was compared with published wetting, mostly read at second hand (Harding 1970, Ogino 1973, Li 1992, Gladkikh 2015, and others). Nearly all is of liquid drops, whose works were divided by 0.78, the median ratio of the liquids' measured tensions to the calculated surface energies. On 46 pairs, changes were 0.73 J/m² off, against 0.84 for predicting none, but changes of substrate alone were no better than predicting none, and Fe, Co and Ni on silica came out about 1 J/m² too low. So the least change is supported only for a change of metal. A single contact angle, fitted to all pairs, does better, at 0.60. Pairs that reacted in the laboratory were left out, though some are allowed here, such as Ti on MgO. The angle was not scored, and the height and the barrier are unchecked. Three pairs that were found later, on Y₂O₃ and BaTiO₃, were missed by 0.4 to 0.6 J/m², and leave those figures nearly as they are. Only 16 of the listed crystals were compared, so the rest are unchecked, as are films of Sb, Bi and compounds.", "properties": {"work of adhesion": {"bar": "missed, with an error in a change of 0.73 J/m² where at most 0.45 was allowed, and 73% of signs right where 80% were needed", "least_change_taken_as_resolved": "0.8 J/m²"}}, "failed": {"a work of adhesion's change between two substrates": "an error in a change of 0.68 J/m², against a bar of 0.45 and 0.60 for predicting no change"}}, "work_of_adhesion_J_per_m2": 0.62, "work_to_part_J_per_m2": 0.62, "work_to_part_before_sides_relax_J_per_m2": 0.68, "work_to_part_by_PET_MAD_J_per_m2": 0.27, "contact_angle_degrees": 134, "metal_surface_energy_J_per_m2": 2.02, "ceramic_surface_energy_mean_of_both_faces_J_per_m2": 1.01, "first_layer_above_highest_ceramic_atom_angstrom": 2.47, "first_layer_to_nearest_ceramic_atom": {"Cu–O": {"least_angstrom": 2.4, "mean_angstrom": 2.76}, "Cu–Al": {"least_angstrom": 2.89, "mean_angstrom": 3.21}}, "in_the_top_angstrom_of_a_cell_of_the_bare_face": "2 O and 2 Al", "area_angstrom2": 81.5, "film_principal_strains": [0.0336, -0.0432], "angle_as_laid_between_film_shortest_in_plane_bond_and_face_shortest_repeat_degrees": 30.1, "k_mesh": [5, 2, 1], "electron_barrier_with_HSE06_edges_eV": 2.57, "ceramic_HSE06_gap_on_its_mesh_eV": 6.62, "barrier_range_over_the_middle_atoms_eV": 0.22, "barrier_definition": "The bulk's HSE06 conduction edge, lined up on the electrostatic potential at the slab's middle atoms, less the slab's r²SCAN+rVV10 Fermi level. The range is the span of those atoms' line-ups. That span is between single sites of a thin, relaxed slab, and isn't the mean's error. In 173 test designs the innermost atoms alone moved the mean by at most about 0.25 eV.", "bulk_HSE06_and_r2SCAN_edges_seconds_on_16_CPUs": 48, "crystals": ["Al₂O₃ is indexed in C2/m, with a = 11.780 Å, b = 2.905 Å, c = 5.611 Å, β = 104.1°, as DFT relaxed it. It started from the Crystallography Open Database's entry 1200005, which PET-MAD relaxed first."], "structure_relaxed_by_PET_MAD": {"cell_angstrom": [[0.0, 5.611, 0.0], [-14.524, 0.0, 0.0], [0.0, 0.0, 28.479]], "elements": ["O", "O", "O", "O", "O", "O", "O", "O", "O", "O", "Al", "Al", "Al", "Al", "Al", "Al", "Al", "Al", "Al", "Al", "O", "O", "O", "O", "O", "O", "O", "O", "O", "O", "Al", "Al", "Al", "Al", "Al", "Al", "Al", "Al", "Al", "Al", "O", "O", "O", "O", "O", "O", "O", "O", "O", "O", "O", "O", "O", "O", "O", "O", "O", "O", "O", "O", "Al", "Al", "Al", "Al", "Al", "Al", "Al", "Al", "Al", "Al", "O", "O", "O", "O", "O", "O", "O", "O", "O", "O", "Al", "Al", "Al", "Al", "Al", "Al", "Al", "Al", "Al", "Al", "O", "O", "O", "O", "O", "O", "O", "O", "O", "O", "Cu", "Cu", "Cu", "Cu", "Cu", "Cu", "Cu", "Cu", "Cu", "Cu", "Cu", "Cu", "Cu", "Cu", "Cu", "Cu", "Cu", "Cu", "Cu", "Cu", "Cu", "Cu", "Cu", "Cu", "Cu", "Cu", "Cu", "Cu", "Cu", "Cu", "Cu", "Cu", "Cu", "Cu", "Cu", "Cu", "Cu", "Cu", "Cu", "Cu", "Cu", "Cu", "Cu", "Cu", "Cu", "Cu", "Cu", "Cu", "Cu", "Cu", "Cu", "Cu"], "positions_angstrom": [[-11.619, 2.686, 5.5], [-8.714, 2.686, 5.5], [-5.81, 2.686, 5.5], [-2.905, 2.686, 5.5], [0.0, 2.686, 5.5], [-11.619, 0.238, 5.529], [-8.714, 0.238, 5.529], [-5.81, 0.238, 5.529], [-2.905, 0.238, 5.529], [0.0, 0.238, 5.529], [-10.167, 1.467, 5.748], [-7.262, 1.467, 5.748], [-4.357, 1.467, 5.748], [-1.452, 1.467, 5.748], [-13.072, 1.467, 5.748], [-11.62, 4.261, 6.349], [-8.715, 4.261, 6.349], [-5.81, 4.261, 6.349], [-2.905, 4.261, 6.349], [-0.0, 4.261, 6.349], [-10.167, 4.24, 7.364], [-7.262, 4.24, 7.364], [-4.357, 4.24, 7.364], [-1.453, 4.24, 7.364], [-13.072, 4.24, 7.364], [-10.167, 1.496, 7.562], [-7.262, 1.496, 7.562], [-4.357, 1.496, 7.562], [-1.453, 1.496, 7.562], [-13.072, 1.496, 7.562], [-11.62, 1.459, 8.522], [-8.715, 1.459, 8.522], [-5.81, 1.459, 8.522], [-2.905, 1.459, 8.522], [-0.0, 1.459, 8.522], [-10.167, 4.338, 9.262], [-7.262, 4.338, 9.262], [-4.357, 4.338, 9.262], [-1.452, 4.338, 9.262], [-13.072, 4.338, 9.262], [-11.619, 5.516, 9.298], [-8.714, 5.516, 9.298], [-5.81, 5.516, 9.298], [-2.905, 5.516, 9.298], [0.0, 5.516, 9.298], [-11.619, 2.982, 9.436], [-8.714, 2.982, 9.436], [-5.81, 2.982, 9.436], [-2.905, 2.982, 9.436], [0.0, 2.982, 9.436], [-10.17, 4.165, 11.21], [-7.26, 4.166, 11.21], [-4.358, 4.166, 11.208], [-1.452, 4.165, 11.21], [-13.067, 4.166, 11.209], [-10.169, 1.653, 11.343], [-7.259, 1.655, 11.34], [-4.358, 1.654, 11.337], [-1.451, 1.655, 11.343], [-13.066, 1.653, 11.338], [-11.618, 2.827, 11.362], [-8.714, 2.825, 11.361], [-5.808, 2.828, 11.361], [-2.905, 2.826, 11.36], [0.003, 2.825, 11.361], [-10.169, 0.088, 12.107], [-7.256, 0.091, 12.105], [-4.356, 0.09, 12.102], [-1.45, 0.089, 12.105], [-13.063, 0.09, 12.105], [-11.617, 0.045, 13.108], [-8.714, 0.046, 13.086], [-5.805, 0.052, 13.099], [-2.907, 0.046, 13.092], [0.007, 0.049, 13.086], [-11.62, 2.925, 13.288], [-8.715, 2.927, 13.274], [-5.805, 2.931, 13.282], [-2.91, 2.925, 13.277], [0.008, 2.93, 13.275], [-10.163, 2.884, 14.264], [-7.262, 2.907, 14.257], [-4.356, 2.892, 14.269], [-1.451, 2.896, 14.249], [-13.073, 2.899, 14.271], [-11.618, 0.083, 14.946], [-8.711, 0.083, 14.911], [-5.814, 0.09, 14.932], [-2.899, 0.084, 14.922], [-0.006, 0.084, 14.912], [-10.164, 1.299, 15.089], [-7.278, 1.327, 15.076], [-4.36, 1.31, 15.101], [-1.457, 1.311, 15.064], [-13.088, 1.32, 15.101], [-10.138, 4.436, 15.163], [-7.253, 4.47, 15.141], [-4.341, 4.449, 15.168], [-1.436, 4.456, 15.129], [-13.069, 4.462, 15.164], [-16.293, 5.681, 17.627], [-15.185, 3.528, 17.611], [-14.04, 6.97, 17.583], [-19.628, 6.555, 17.604], [-18.554, 4.372, 17.482], [-17.4, 7.827, 17.644], [-21.854, 5.229, 17.571], [-20.767, 8.682, 17.662], [-25.241, 6.127, 17.632], [-24.142, 3.965, 17.505], [-22.991, 7.39, 17.599], [-27.454, 4.789, 17.505], [-26.344, 8.253, 17.668], [-15.708, 7.409, 19.369], [-14.59, 5.247, 19.362], [-13.5, 3.092, 19.372], [-19.072, 8.276, 19.38], [-17.969, 6.094, 19.374], [-16.87, 3.952, 19.353], [-21.317, 6.958, 19.367], [-20.182, 4.817, 19.361], [-24.644, 7.85, 19.372], [-23.542, 5.668, 19.362], [-22.461, 3.519, 19.351], [-26.913, 6.522, 19.372], [-25.784, 4.386, 19.354], [-16.284, 5.678, 21.198], [-15.167, 3.519, 21.198], [-14.05, 6.972, 21.198], [-19.636, 6.541, 21.198], [-18.519, 4.383, 21.198], [-17.401, 7.836, 21.198], [-21.87, 5.246, 21.198], [-20.753, 8.699, 21.198], [-25.222, 6.109, 21.198], [-24.105, 3.951, 21.198], [-22.988, 7.404, 21.198], [-27.456, 4.814, 21.198], [-26.339, 8.268, 21.198], [-15.726, 7.404, 22.979], [-14.608, 5.246, 22.979], [-13.491, 3.088, 22.979], [-19.077, 8.268, 22.979], [-17.96, 6.109, 22.979], [-16.843, 3.951, 22.979], [-21.312, 6.973, 22.979], [-20.194, 4.814, 22.979], [-24.663, 7.836, 22.979], [-23.546, 5.678, 22.979], [-22.429, 3.519, 22.979], [-26.898, 6.541, 22.979], [-25.781, 4.383, 22.979]]}, "structure_relaxed_by_DFT": {"cell_angstrom": [[0.0, 5.611, 0.0], [-14.524, 0.0, 0.0], [0.0, 0.0, 28.479]], "elements": ["O", "O", "O", "O", "O", "O", "O", "O", "O", "O", "Al", "Al", "Al", "Al", "Al", "Al", "Al", "Al", "Al", "Al", "O", "O", "O", "O", "O", "O", "O", "O", "O", "O", "Al", "Al", "Al", "Al", "Al", "Al", "Al", "Al", "Al", "Al", "O", "O", "O", "O", "O", "O", "O", "O", "O", "O", "O", "O", "O", "O", "O", "O", "O", "O", "O", "O", "Al", "Al", "Al", "Al", "Al", "Al", "Al", "Al", "Al", "Al", "O", "O", "O", "O", "O", "O", "O", "O", "O", "O", "Al", "Al", "Al", "Al", "Al", "Al", "Al", "Al", "Al", "Al", "O", "O", "O", "O", "O", "O", "O", "O", "O", "O", "Cu", "Cu", "Cu", "Cu", "Cu", "Cu", "Cu", "Cu", "Cu", "Cu", "Cu", "Cu", "Cu", "Cu", "Cu", "Cu", "Cu", "Cu", "Cu", "Cu", "Cu", "Cu", "Cu", "Cu", "Cu", "Cu", "Cu", "Cu", "Cu", "Cu", "Cu", "Cu", "Cu", "Cu", "Cu", "Cu", "Cu", "Cu", "Cu", "Cu", "Cu", "Cu", "Cu", "Cu", "Cu", "Cu", "Cu", "Cu", "Cu", "Cu", "Cu", "Cu"], "positions_angstrom": [[-11.619, 2.686, 5.5], [-8.714, 2.686, 5.5], [-5.81, 2.686, 5.5], [-2.905, 2.686, 5.5], [0.0, 2.686, 5.5], [-11.619, 0.238, 5.529], [-8.714, 0.238, 5.529], [-5.81, 0.238, 5.529], [-2.905, 0.238, 5.529], [0.0, 0.238, 5.529], [-10.167, 1.467, 5.748], [-7.262, 1.467, 5.748], [-4.357, 1.467, 5.748], [-1.452, 1.467, 5.748], [-13.072, 1.467, 5.748], [-11.62, 4.261, 6.349], [-8.715, 4.261, 6.349], [-5.81, 4.261, 6.349], [-2.905, 4.261, 6.349], [-0.0, 4.261, 6.349], [-10.167, 4.24, 7.364], [-7.262, 4.24, 7.364], [-4.357, 4.24, 7.364], [-1.453, 4.24, 7.364], [-13.072, 4.24, 7.364], [-10.167, 1.496, 7.562], [-7.262, 1.496, 7.562], [-4.357, 1.496, 7.562], [-1.453, 1.496, 7.562], [-13.072, 1.496, 7.562], [-11.62, 1.459, 8.522], [-8.715, 1.459, 8.522], [-5.81, 1.459, 8.522], [-2.905, 1.459, 8.522], [-0.0, 1.459, 8.522], [-10.167, 4.338, 9.262], [-7.262, 4.338, 9.262], [-4.357, 4.338, 9.262], [-1.452, 4.338, 9.262], [-13.072, 4.338, 9.262], [-11.619, 5.516, 9.298], [-8.714, 5.516, 9.298], [-5.81, 5.516, 9.298], [-2.905, 5.516, 9.298], [0.0, 5.516, 9.298], [-11.619, 2.982, 9.436], [-8.714, 2.982, 9.436], [-5.81, 2.982, 9.436], [-2.905, 2.982, 9.436], [0.0, 2.982, 9.436], [-10.171, 4.163, 11.194], [-7.263, 4.164, 11.195], [-4.36, 4.163, 11.193], [-1.455, 4.163, 11.195], [-13.072, 4.164, 11.193], [-10.172, 1.644, 11.315], [-7.264, 1.645, 11.316], [-4.362, 1.644, 11.312], [-1.456, 1.645, 11.317], [-13.073, 1.645, 11.312], [-11.623, 2.819, 11.374], [-8.718, 2.817, 11.373], [-5.812, 2.819, 11.374], [-2.909, 2.818, 11.373], [-0.002, 2.818, 11.373], [-10.174, 0.086, 12.106], [-7.264, 0.088, 12.108], [-4.363, 0.088, 12.103], [-1.458, 0.087, 12.108], [-13.074, 0.088, 12.104], [-11.625, 0.044, 13.084], [-8.721, 0.046, 13.073], [-5.811, 0.048, 13.083], [-2.914, 0.045, 13.078], [-0.001, 0.049, 13.074], [-11.626, 2.917, 13.259], [-8.722, 2.917, 13.25], [-5.812, 2.921, 13.258], [-2.916, 2.916, 13.253], [-0.001, 2.921, 13.25], [-10.171, 2.883, 14.251], [-7.27, 2.899, 14.247], [-4.362, 2.889, 14.258], [-1.458, 2.893, 14.24], [-13.08, 2.897, 14.255], [-11.627, 0.079, 14.926], [-8.721, 0.079, 14.909], [-5.823, 0.084, 14.924], [-2.907, 0.079, 14.916], [-0.013, 0.083, 14.91], [-10.177, 1.298, 15.061], [-7.285, 1.32, 15.053], [-4.37, 1.306, 15.073], [-1.467, 1.309, 15.043], [-13.092, 1.318, 15.067], [-10.154, 4.44, 15.12], [-7.262, 4.466, 15.103], [-4.35, 4.447, 15.138], [-1.444, 4.455, 15.094], [-13.074, 4.462, 15.127], [-16.273, 5.687, 17.638], [-15.174, 3.53, 17.621], [-14.038, 6.974, 17.6], [-19.627, 6.558, 17.61], [-18.524, 4.388, 17.514], [-17.394, 7.823, 17.641], [-21.85, 5.237, 17.597], [-20.753, 8.694, 17.661], [-25.208, 6.139, 17.624], [-24.122, 3.969, 17.552], [-22.972, 7.397, 17.613], [-27.44, 4.806, 17.538], [-26.34, 8.257, 17.664], [-15.707, 7.413, 19.37], [-14.588, 5.248, 19.358], [-13.494, 3.092, 19.366], [-19.065, 8.278, 19.369], [-17.963, 6.099, 19.364], [-16.864, 3.95, 19.353], [-21.304, 6.968, 19.369], [-20.178, 4.818, 19.355], [-24.642, 7.852, 19.367], [-23.538, 5.674, 19.36], [-22.448, 3.519, 19.356], [-26.897, 6.53, 19.364], [-25.782, 4.388, 19.35], [-16.281, 5.677, 21.176], [-15.164, 3.519, 21.176], [-14.047, 6.972, 21.176], [-19.633, 6.541, 21.176], [-18.516, 4.382, 21.176], [-17.398, 7.836, 21.176], [-21.867, 5.246, 21.176], [-20.75, 8.699, 21.176], [-25.219, 6.109, 21.176], [-24.102, 3.951, 21.176], [-22.984, 7.404, 21.176], [-27.453, 4.814, 21.176], [-26.336, 8.267, 21.176], [-15.722, 7.404, 22.957], [-14.605, 5.246, 22.957], [-13.488, 3.088, 22.957], [-19.074, 8.267, 22.957], [-17.957, 6.109, 22.957], [-16.84, 3.951, 22.957], [-21.309, 6.972, 22.957], [-20.191, 4.814, 22.957], [-24.66, 7.836, 22.957], [-23.543, 5.677, 22.957], [-22.426, 3.519, 22.957], [-26.895, 6.541, 22.957], [-25.778, 4.382, 22.957]]}, "run_times": ["search of a film's placings with PET-MAD (152 atoms): 79 s on 16 vCPUs (AMD EPYC).", "r²SCAN+rVV10 relaxation of a slab, 5 runs (52 to 152 atoms): 31 to 343 s each on 16 vCPUs (AMD EPYC, Intel Xeon).", "r²SCAN+rVV10 levels of a slab (152 atoms): 344 s on 16 vCPUs (Intel Xeon)."]}